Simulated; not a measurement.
{"formula": "Na2Li2SrBi2", "space_group": "R-3m", "property": "electric field gradients and quadrupole couplings", "method": {"name": "r²SCAN+rVV10", "program": "dft", "known_error": "In our tests on 74 crystals, 83 quadrupole couplings of various elements lay typically 10% from the measured ones, and within 25% four times in five, though small ones can be far off."}, "notes": ["The gradients are for atoms at rest. Vzz is the tensor's principal value of largest size. A coupling is the size of eQVzz/h, for the isotope's tabulated quadrupole moment Q (Stone, IAEA, INDC(NDS)-0833, 2021, and for Bi arXiv:2503.19488). The gradients are calculated with harder PAW data than usual, which can change the gradients at elements other than Bi by about a tenth.", "Spin–orbit coupling is left out, which can move the gradients at and beside Bi. In our tests it moved some heavy elements' by next to nothing, and Bi's in Bi₂Se₃ by over half.", "The remaining notes are on the crystal's structure and ground state.", "The ground state's two gaps alone don't show whether spin–orbit coupling has inverted the bands.", "Without spin–orbit coupling, the gap in r²SCAN+rVV10 of a compound of Pb, Bi or Po can be far wider than the real one, as it is in PbTe and Bi₂Te₃.", "With spin–orbit coupling a gap in r²SCAN+rVV10 is usually too narrow, unless the bands are inverted, so it needn't be nearer the real one than the gap without."], "values": {"sites": {"Na": {"Vzz_1e21_V_per_m2": -0.41, "asymmetry": 0.0, "isotope": "23Na", "quadrupole_coupling_size_MHz": 1.03, "highest_NQR_line_MHz": 0.514}, "Li": {"Vzz_1e21_V_per_m2": 0.2, "asymmetry": 0.0, "isotope": "7Li", "quadrupole_coupling_size_MHz": 0.198, "highest_NQR_line_MHz": 0.099}, "Sr": {"Vzz_1e21_V_per_m2": -0.28, "asymmetry": 0.0, "isotope": "87Sr", "quadrupole_coupling_size_MHz": 2.05, "highest_NQR_line_MHz": 0.342}, "Bi": {"Vzz_1e21_V_per_m2": 13.0, "asymmetry": 0.0, "Vzz_axis": "along c", "isotope": "209Bi", "quadrupole_coupling_size_MHz": 132, "highest_NQR_line_MHz": 22.0}}}, "structure": {"cell": {"a": 4.953, "c": 27.357}, "sites": [["Na", "6c", 0, 0, 0.1357], ["Li", "6c", 0, 0, 0.4124], ["Sr", "3a", 0, 0, 0], ["Bi", "6c", 0, 0, 0.2566]], "relaxed_in": "r²SCAN+rVV10", "starting_structure": "a calculated one from the Alexandria database"}, "ground_state": {"method": "r²SCAN+rVV10", "program": "dft", "energy_above_hull_meV_per_atom": 9, "magnetic_order": "none"}, "notes_on_the_results": {"notes": ["By Löwdin's projections, Bi's p orbital along the axis of Vzz holds 1.50 electrons, and the two across it 1.52 each on average. These counts move charge from anions to cations, so they compare only between sites with like neighbours, and to about 0.03 electron. In our tests an imbalance of under 0.2 electron followed the gradient poorly."]}, "run_times": {"this_property": ["r²SCAN+rVV10 single point with electric field gradients (7 atoms, 242 k-points, 800 eV cutoff): 23 s on 4 vCPUs (Intel Xeon).", "r²SCAN+rVV10 single point (7 atoms, 242 k-points): 14 s on 4 vCPUs (Intel Xeon).", "Together these used 2.5 vCPU-minutes."]}}